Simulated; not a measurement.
{"formula": "La2MnScSe5", "space_group": "Cmc2_1", "property": "orbital make-up of the electronic states", "method": {"name": "r²SCAN, with Löwdin's projections of the states", "program": "our DFT code", "known_error": "In our tests on 61 crystals, our DFT code and VASP agreed within 0.05 eV on a centre and 1 point on a share nine times in ten, but another choice of orbitals often changes a share by 10 to 60% of itself, and typically moves a centre by 0.1 eV, or by 0.3 for an early metal's d and 0.7 for a metal's p."}, "notes": ["Our DFT code projects the states on free atoms' orbitals, made orthogonal by Löwdin's method, and our own script averages over energy, so counts and shares are approximate.", "A shell's centre is the mean energy of the middle 80% of its filled states, over all its element's atoms, and its marks are the means around their 10% and 90% points. Its count includes its share of the bonds, so a formally empty shell has one too.", "Energies are from the Fermi level, and states are counted down to −12 eV, or −17 for La 5d, Sc 3d and Se 4p. A shell may have gaps between its marks, so its centre is a mean and needn't be a level. Weight in a distant band can pull a mark far out, and the centre too.", "Densities of states are of both spins, and are converged to about 5%, except beside narrow peaks and in dips. Those at the Fermi level are averaged over about 0.1 eV, so beside a steep edge they take in its tail.", "The rest of the states lies in shells that aren't named, such as most elements' outer s, or in no orbital, as between the atoms. Most metals' empty p shells aren't projected on, so their neighbours' counts and shares take in part of that weight.", "The d shells of La and Sc are wide enough to take in part of the neighbours' states, so their weight in the filled states and at the Fermi level can be too high.", "The f shell of La is empty in the free atom, so its count is mixed in from other states, and its weight in the filled states and at the Fermi level depends much on the projection.", "These states are calculated without spin–orbit coupling, which would split Se 4p.", "The remaining notes are on the crystal's structure and ground state.", "Without a U, r²SCAN can turn an insulating sulfide or selenide with moments into a metal, as r²SCAN did GaV₄S₈ in our tests, though most such metals had no gap in HSE06 either.", "r²SCAN can give a metal moments that are too large, or that the real one lacks, and can choose the wrong order."], "values": {"filled_shells": {"La 5d": {"electrons_per_atom": 1.8, "centre_eV": null, "lower_mark_eV": null, "upper_mark_eV": -1.4}, "La 4f": {"electrons_per_atom": 0.2, "centre_eV": -3.01, "lower_mark_eV": -4.8, "upper_mark_eV": -0.2}, "Mn 3d": {"electrons_per_atom": 5.4, "centre_eV": -4.19, "lower_mark_eV": -5.6, "upper_mark_eV": -2.3}, "Sc 3d": {"electrons_per_atom": 1.7, "centre_eV": null, "lower_mark_eV": null, "upper_mark_eV": -0.3}, "Se 4p": {"electrons_per_atom": 4.7, "centre_eV": -4.31, "lower_mark_eV": -5.9, "upper_mark_eV": -2.7}}, "states_at_the_fermi_level_per_eV_per_atom": 0.48, "mean_states_per_eV_per_atom_in_ranges_from_the_fermi_level": {"−1.5 to 0 eV": 0.076, "−0.3 to 0 eV": 0.21, "0 to 0.3 eV": 0.72, "0 to 1.5 eV": 2.73}, "shares_at_the_fermi_level_percent": {"Sc 3d": 36, "La 5d": 23, "Mn 3d": 18, "La 4f": 11, "Se 4p": 6, "the rest": 6}, "states_at_the_fermi_level_per_eV_per_atom_of_its_element": {"La 5d": 0.5, "La 4f": 0.23, "Mn 3d": 0.77, "Sc 3d": 1.54, "Se 4p": 0.048}}, "structure": {"cell": {"a": 4.082, "b": 17.519, "c": 12.451}, "sites": [["La", "4a", 0, 0.1147, 0], ["La", "4a", 0, 0.1325, 0.3762], ["Mn", "4a", 0, 0.4443, 0.2381], ["Sc", "4a", 0, 0.2007, 0.6701], ["Se", "4a", 0, 0.0492, 0.6291], ["Se", "4a", 0, 0.2883, 0.0226], ["Se", "4a", 0, 0.3102, 0.3238], ["Se", "4a", 0, 0.3554, 0.6842], ["Se", "4a", 0, 0.4953, 0.9149]], "relaxed_in": "r²SCAN", "starting_structure": "a calculated one from the Alexandria database"}, "ground_state": {"method": "r²SCAN", "program": "our DFT code", "energy_above_hull_meV_per_atom": 51, "magnetic_order": "antiferromagnetic"}, "notes_on_the_results": {"notes": ["Part of La 5d lies far down, among the s bands, which pull its lower mark down to −12.0 eV, and can pull its centre too, which comes out at −4.76 eV, so neither is given as a value.", "Part of Sc 3d lies far down, among the s bands, which pull its lower mark down to −9.0 eV, and can pull its centre too, which comes out at −3.76 eV, so neither is given as a value.", "Within 1.5 eV of the Fermi level the density of states, per eV and atom and averaged over about 0.1 eV, is highest (7.70) at +1.20 eV. It stays above half of that from +0.98 to +1.43 eV. Unaveraged, it is under 0.002, as in a gap or a very light band, from about −1.93 to −1.08 eV."]}, "run_times": {"this_property": ["Our DFT code, r²SCAN single point with density of states (36 atoms, 60 k-points, 432-point k-mesh for the density of states, spin-polarised): 34 min on 16 vCPUs (Intel Xeon)."]}}